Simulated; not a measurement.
{"formula": "MgHf", "space_group": "P4/nmm", "property": "electric field gradients and quadrupole couplings", "method": {"name": "r²SCAN", "program": "dft", "known_error": "In our tests on 74 crystals, 83 quadrupole couplings of various elements lay typically 10% from the measured ones, and within 25% four times in five, though small ones can be far off."}, "notes": ["The gradients are for atoms at rest. Vzz is the tensor's principal value of largest size. A coupling is the size of eQVzz/h, for the isotope's tabulated quadrupole moment Q (Stone, IAEA, INDC(NDS)-0833, 2021).", "Spin–orbit coupling is left out, which can move the gradients at and beside Hf. In our tests it moved some heavy elements' by next to nothing, and Bi's in Bi₂Se₃ by over half."], "caution": "Some of these results are doubtful; see the notes after them.", "structure": {"origin_choice": 2, "cell": {"a": 3.056, "c": 9.624}, "sites": [["Mg", "2c", 0.25, 0.25, 0.1263], ["Hf", "2c", 0.25, 0.25, 0.6114]], "relaxed_in": "r²SCAN", "starting_structure": "a calculated one from the Alexandria database"}, "values": {"sites": {"Mg": {"Vzz_1e21_V_per_m2": -1.1, "asymmetry": 0.0, "Vzz_axis": "along c", "isotope": "25Mg", "quadrupole_coupling_size_MHz": 5.3, "highest_NQR_line_MHz": 1.59}, "Hf": {"Vzz_1e21_V_per_m2": -2.55, "asymmetry": 0.0, "isotope": "177Hf", "quadrupole_coupling_size_MHz": 208, "highest_NQR_line_MHz": 44.6}}}, "ground_state": {"method": "r²SCAN", "program": "dft", "energy_above_hull_meV_per_atom": 0, "magnetic_order": "none"}, "notes_on_the_results": {"notes": ["At Hf, a coarser mesh of k-points may change the gradient by up to a quarter, or by 0.04 × 10²¹ V/m² where it is small."]}, "run_times": {"this_property": ["r²SCAN single point with electric field gradients (4 atoms, 10,816 k-points): 18 s on 16 vCPUs (AMD EPYC).", "r²SCAN single point with electric field gradients (4 atoms, 4,332 k-points): 26 s on 4 vCPUs (AMD EPYC).", "Together these used 6.5 vCPU-minutes."]}}